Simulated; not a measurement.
{"formula": "ZnMn2GeO6", "space_group": "R3", "property": "band gap and magnetic moments under pressure", "method": {"name": "r²SCAN+U (U = 1.7 eV on Mn), from cells of slightly less and more volume with the shape and atoms relaxed, at 0 K", "program": "dft", "known_error": "In our tests of r²SCAN on nine mostly stiff crystals without moments, the gap's dE/d ln V was on average 1.0 eV from the measured one and its dE/dP 7 meV per GPa, though a soft crystal's error per GPa can be many times that, and those tests say nothing of a magnet's slopes."}, "notes": ["The remaining notes are on the crystal's structure and ground state.", "In our tests on oxides, the gap in r²SCAN with a U missed measured ones by 0.5 eV on average, and was about as often too wide as too narrow.", "r²SCAN+U can choose the wrong magnetic order, or give one to a crystal that really has none."], "structure": {"cell": {"a": 5.006, "c": 14.034}, "sites": [["Zn", "3a", 0, 0, 0], ["Mn", "3a", 0, 0, 0.2114], ["Mn", "3a", 0, 0, 0.7312], ["Ge", "3a", 0, 0, 0.5273], ["O", "9b", 0.0116, 0.3789, 0.7954], ["O", "9b", 0.043, 0.6917, 0.2806]], "relaxed_in": "r²SCAN+U (U = 1.7 eV on Mn)", "starting_structure": "a calculated one from the Alexandria database"}, "values": {"gap_slope_with_pressure_meV_per_GPa": -8.8, "gap_slope_with_log_volume_eV": 1.53, "least_direct_gap_slope_with_log_volume_eV": 1.7, "log_moment_slope_with_log_volume": 0.18, "hydrostatic_bulk_modulus_GPa": 174}, "ground_state": {"method": "r²SCAN+U", "program": "dft", "energy_above_hull_meV_per_atom": 43, "band_gap_eV": 1.01, "magnetic_order": "ferromagnetic"}, "notes_on_the_results": {"notes": ["With 2% less and more volume (steps of 0.02 in ln V), and the shape and atoms relaxed, in the same magnetic order, the pressure changes by +3.73 and −3.25 GPa, which is a bulk modulus of 174 GPa. Each 1% of volume changes a by 0.25% and c by 0.50%.", "The r²SCAN+U gap changes by −30 meV when squeezed and by +31 meV when stretched, so dE/d ln V is 1.53 eV and dE/dP is −8.8 meV per GPa.", "The least direct gap changes by −33 meV when squeezed and by +35 meV when stretched, so its dE/d ln V is 1.70 eV and its dE/dP is −9.8 meV per GPa.", "The integral of the spin density's size, which is 0.85 μB per atom, changes by −0.35% when squeezed and by +0.36% when stretched, so d ln m/d ln V is 0.18. The net moment doesn't change.", "The remaining notes are on the crystal's structure and ground state.", "The gap depends on the magnetic order: on the k-points of the final runs in r²SCAN+U, an order with opposed spins at +0.6 meV per Mn has a gap about 0.4 eV wider than the given order's."]}, "run_times": {"this_property": ["r²SCAN+U relaxation in a fixed cell, 5 runs (10 atoms, 432 k-points, spin-polarised): from 31 s (3 steps) to 68 s (6 steps) on 16 vCPUs, summing to 3.8 min.", "r²SCAN+U single point with band energies, 3 runs (10 atoms, 432 k-points, spin-polarised): from 13 s (bands at 41 k-points) to 18 s (bands at 45 k-points) on 16 vCPUs (Intel Xeon), summing to 48 s.", "Together these used 73 vCPU-minutes."]}}